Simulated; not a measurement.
{"formula": "Pb4V2O4(Se2O5)(SeO3)4", "space_group": "Fdd2", "property": "a calculation that gave no result", "of": "a U for most anions' p and metals' d shells, and the gap", "method": {"name": "ACBN0, starting from the crystal as relaxed in r²SCAN", "program": "Octopus 16.4", "in_general": "ACBN0 gives most anions' p shells and most metals' filled or filling d shells a U, from their Hartree–Fock energy, self-consistently in PBEsol without spin–orbit coupling. Its orbitals aren't orthogonalised, which can change gaps by 1 eV. A magnet starts from its ground state's order, and its orbitals' states aren't searched. On 67 crystals, four magnetic, our tests missed measured gaps by 0.5 eV on average, and by up to 2.4. Our own scripts read the gaps from them."}, "notes": ["Its times may leave out other runs that it had begun."], "structure": {"cell": {"a": 12.318, "b": 25.007, "c": 13.1}, "sites": [["Pb", "16b", 0.1047, 0.2106, 0], ["Pb", "16b", 0.1172, 0.1306, 0.7175], ["V", "16b", 0.11, 0.1324, 0.2564], ["Se", "16b", 0.0972, 0.0599, 0.9587], ["Se", "16b", 0.1075, 0.4495, 0.7252], ["Se", "16b", 0.1188, 0.0292, 0.5074], ["O", "8a", 0, 0, 0.4443], ["O", "16b", 0.0146, 0.4268, 0.5337], ["O", "16b", 0.0281, 0.404, 0.7908], ["O", "16b", 0.0458, 0.208, 0.5627], ["O", "16b", 0.046, 0.0582, 0.8387], ["O", "16b", 0.0598, 0.0564, 0.6112], ["O", "16b", 0.0636, 0.1671, 0.1602], ["O", "16b", 0.0692, 0.2251, 0.8038], ["O", "16b", 0.0723, 0.1563, 0.3949], ["O", "16b", 0.0737, 0.3296, 0.4644], ["O", "16b", 0.0858, 0.3698, 0.205]], "relaxed_in": "r²SCAN", "starting_structure": "a measured one from the Crystallography Open Database"}, "notes_on_the_results": {"notes": ["The calculation was stopped at our limit on time or memory, which doesn't show that ACBN0 fails here."]}, "run_times": {"this_calculation": ["Octopus, PBEsol ACBN0 self-consistent DFT+U ground state, unfinished (66 atoms, 2×2×2 k-mesh, 82×54×54 real-space grid): 9.8 h on 60 vCPUs (Intel Xeon)."]}}